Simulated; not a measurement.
{"formula": "Sr2YAg5S6", "space_group": "C2/m", "property": "point defect", "of": {"defect": "Nd on Y's site"}, "method": {"name": "r²SCAN supercell at one k-point, searched from several starting structures in PBEsol, corrected for its size, and set against HSE06's band edges, with the 4f electrons of Nd held in the core, as many as Nd³⁺ has", "program": "VASP 6.6.1, with our DFT code for the band edges and the permittivity, and pydefect 0.10.1 for the correction", "known_error": "This sort of defect wasn't checked systematically, but donors' levels deeper than 0.1 eV were 0.4 eV from measured ones on average, and anion vacancies' 0.6 eV; any level at which the 4f shell of Nd gains or loses an electron is missing, and so is any charge that needs one; formation energies were 0.5 eV off for Schottky and Frenkel pairs, nearly all in halides, and a like calculation of neutral oxygen vacancies was 0.8 eV off."}, "notes": ["Charges from +2 to −2 were calculated, in a supercell of 70 atoms whose images lie 11.2 Å apart. There, at one mean-value k-point, away from Γ, VASP relaxed 15 defect structures with PBEsol, and then, with r²SCAN, the best at each charge that the defect held. A relaxation stops, often at its first step in the second functional, once it is predicted to gain under 4 meV more in the first or 8 meV in the second, and that gain is counted. One that runs out of steps may have up to 50 meV left. The size correction (after Kumagai and Oba) uses a static permittivity of 13.9 to 15.1 by axis.", "The 4f electrons of Nd are held in the core, so any band edge, level or trapping that they would bring is left out.", "An electron that might trap itself beside it wasn't sought. Only the nearest neighbours are listed, so longer bonds may be left out.", "The remaining notes are on the crystal's structure and ground state.", "r²SCAN puts Cu's and Ag's filled d levels too high, so such a compound's gap is typically 0.6 to 1.1 eV too narrow, and can close."], "structure": {"cell": {"a": 13.724, "b": 4.048, "c": 11.226, "beta": 96.6}, "sites": [["Ag", "2a", 0, 0, 0], ["Ag", "4i", 0.0122, 0, 0.2509], ["Ag", "4i", 0.3479, 0, 0.0415], ["Sr", "4i", 0.2568, 0, 0.6953], ["Y", "2d", 0, 0.5, 0.5], ["S", "4i", 0.1289, 0, 0.4504], ["S", "4i", 0.1579, 0, 0.1135], ["S", "4i", 0.3998, 0, 0.271]], "relaxed_in": "r²SCAN", "starting_structure": "a calculated one, made by putting other elements into a structure from the Materials Project or the Crystallography Open Database and relaxing it with the learned potential PET-OMat"}, "values": {"host_band_gap_eV": 2.29, "stable_charges": [0], "transition_levels": [], "formation_energy_with_fermi_level_at_valence_band_top_eV": {"0": -0.08}, "formation_energy_with_fermi_level_in_mid_gap_eV": -0.08, "growth_for_these_energies": {"favours_the_defect": "most", "chemical_potentials_from_elements_at_0_K_eV": {"Nd": -5.68, "Y": -5.9}, "in_equilibrium_with": ["solid Ag₂S from the Materials Project", "solid SrS from the Materials Project", "solid NdAgS₂ (structure by analogy)"]}}, "ground_state": {"method": "r²SCAN", "program": "our DFT code", "energy_above_hull_meV_per_atom": 0, "magnetic_order": "none"}, "notes_on_the_results": {"notes": ["Aligned by the mean electrostatic potential, HSE06's valence-band top lies 0.48 eV below r²SCAN's, and its conduction-band bottom 0.14 eV above r²SCAN's, whose gap is 1.67 eV with the supercell's settings. Unless it is said below, a deep level stays put while those edges move, so its depth changes by that edge's shift.", "The defect is neutral at every Fermi level, with no level in the gap.", "At a charge of 0, it has 6 S at 2.85 Å and 4 Ag at 3.46 Å, where Y had 6 S at 2.78 Å and 4 Ag at 3.47 Å.", "When neutral it costs about nothing, so it mixes freely with the host."]}, "run_times": {"this_property": ["Our DFT code, r²SCAN single point (14 atoms, 36 k-points): 16 s on 4 vCPUs (Intel Xeon Platinum 8488C).", "Our DFT code, HSE06 single point with band energies (14 atoms, 36 k-points, bands at 2 k-points): 69 s on 16 vCPUs (AMD EPYC).", "Our DFT code, r²SCAN single point with band energies (14 atoms, 96 k-points, bands at 4 k-points): 42 s on 4 vCPUs (Intel Xeon).", "Our DFT code, r²SCAN DFPT Γ-point phonons, permittivity and Born charges with their ground state (14 atoms, 60 k-points, further k-points of its own for the field's response): 82 s on 16 vCPUs (AMD EPYC).", "pydefect, finite-size charge corrections, 13 runs: 2 to 3 s each on 4 vCPUs (AMD EPYC), summing to 29 s.", "Its runs, timed or not, include those on the perfect crystal, and any on an element, but not those behind its hull of competing phases."]}}